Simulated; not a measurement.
{"formula": "Sr2CuF8", "space_group": "C2/m", "property": "relaxed structure and formation energy", "method": {"name": "r²SCAN", "program": "dft", "known_error": "On oxides and halides in our tests, it missed measured formation enthalpies by 0.07 eV per atom and volumes by 1% on average. Its competing phases and elements may have used any of our builds. Put on one zero, their energies agreed within 0.13 meV per atom in nine of ten, but about one magnetic run in fifty ended in another state."}, "notes": ["A learned potential took the relaxation's first steps, and DFT finished it. No distortion of lower symmetry was looked for, except any that an order of spins or orbitals brings, so the crystal may be unstable against one.", "The hull is built from a list of measured and predicted phases of these elements, in the same method. Most of those were relaxed by a learned potential and then loosely by DFT, which in a few left the potential's cell as it was.", "In our tests the cohesive energies of 22 transition metals missed by 0.4 eV per atom on average, and a compound carries its elements' errors in proportion.", "The states at the Fermi level are averaged over about 0.1 eV.", "A label such as Sr1 counts that element's sites, in the structure's order.", "The formation energy is relative to fcc Sr (ferromagnetic in r²SCAN, unlike the real metal; the moments lower that metal by about 8 meV per Sr atom), fcc Cu and F₂ molecules.", "Our list of phases has no other structure of this formula, so none was compared.", "Without a U, r²SCAN can turn an insulating oxide or halide with moments into a metal.", "r²SCAN can give a metal moments that are too large, or that the real one lacks, and can choose the wrong order."], "caution": "Some of these results are doubtful; see the notes after them.", "values": {"formation_energy_eV_per_atom": -2.855, "energy_above_hull_meV_per_atom": 70, "cohesive_energy_eV_per_atom": 4.17, "band_gap_eV": 0.0, "states_at_fermi_level_per_eV_per_atom": 0.1, "unenhanced_sommerfeld_coefficient_mJ_per_K2_per_mol_of_atoms": 0.24, "density_g_per_cm3": 4.65, "volume_Å3_per_atom": 12.69, "magnetic_order": "ferromagnetic", "kind_of_order_is_decided_in_this_method": false, "net_moment_μB_per_formula_unit": 1.0, "dimensions_of_bonding": 3, "is_polar": false, "nearest_neighbours_Å": {"Cu–F": 1.77, "F–F": 1.94, "Sr–F": 2.45}, "neighbours": {"Sr1": "10 F at 2.51 to 2.69 Å [1 more F at 3.28 Å]", "Sr2": "11 F at 2.45 to 2.97 Å [1 more F at 3.21 Å]", "Cu": "8 F (4 at 1.77 to 1.78, 2 at 2.30 and 2 at 2.68 Å)", "F1": "1 F at 1.94 Å, 2 Sr at 2.45 and 2.48 Å and 2 Cu at 2.68 Å", "F2": "2 Cu at 2.30 Å (140° apart) and 2 Sr at 2.60 and 2.69 Å", "F3": "4 Sr (2 at 2.50, 1 at 2.64 and 1 at 2.65 Å)", "F4": "1 F at 2.48 Å and 4 Sr (1 at 2.51, 2 at 2.60 and 1 at 2.61 Å)", "F5": "1 Cu at 1.78 Å and 3 Sr (2 at 2.62 and 1 at 2.97 Å)", "F6, F7 and F8": "1 Cu at 1.77 to 1.78 Å and 2 Sr at 2.61 to 2.75 Å"}, "shortest_distances_of_other_pairs_Å": {"Sr–Cu": 3.82, "Sr–Sr": 3.91}, "lowest_mixture_of_other_formulas": [{"formula": "SrCuF6", "space_group": "R-3m", "share_of_atoms": 0.727, "formation_energy_eV_per_atom": -2.431, "structure_is_from": "OQMD"}, {"formula": "SrF2", "space_group": "Fm-3m", "share_of_atoms": 0.273, "formation_energy_eV_per_atom": -4.24, "structure_is_from": "the Materials Project"}], "energy_above_that_mixture_meV_per_atom": 70}, "structure": {"cell": {"a": 13.956, "b": 4.323, "c": 9.891, "beta": 110.67}, "sites": [["Sr", "4i", 0.1605, 0, 0.0772], ["Sr", "4i", 0.1737, 0, 0.5925], ["Cu", "4i", 0.4932, 0, 0.7538], ["F", "4i", 0.0005, 0, 0.4022], ["F", "4i", 0.0059, 0, 0.1657], ["F", "4i", 0.2294, 0, 0.3622], ["F", "4i", 0.2291, 0, 0.874], ["F", "4i", 0.3849, 0, 0.8084], ["F", "4i", 0.3984, 0, 0.3007], ["F", "4i", 0.3998, 0, 0.5771], ["F", "4i", 0.4169, 0, 0.0676]], "relaxed_in": "r²SCAN", "before_relaxation": {"source": "a calculated one from the Alexandria database", "space_group": "Immm", "cell": {"a": 4.456, "b": 4.931, "c": 13.305}, "sites": [["Sr", "4i", 0, 0, 0.3336], ["Cu", "2a", 0, 0, 0], ["F", "4h", 0, 0.2594, 0.5], ["F", "4j", 0.5, 0, 0.2297], ["F", "8l", 0, 0.2439, 0.1016]]}}, "notes_on_the_results": {"notes": ["The crystal's relaxation began in space group Immm with 11 atoms in the primitive cell, and didn't keep that symmetry.", "Through its 10 F, Sr1 shares faces with 4 Sr, edges with 3 Sr and 4 Cu, and corners with 2 Sr. Through its 11 F, Sr2 shares faces with 4 Sr, edges with 3 Sr and 4 Cu, and corners with 2 Sr and 1 Cu. Through its 8 F, Cu shares edges with 8 Sr and 2 Cu, and a corner with 1 Sr.", "The magnetic order is undecided, since the lowest states are too close to rank with confidence.", "Its Fermi level lies about 0.3 eV below a gap of about 0.5 eV, with 1 hole between them for every 22 atoms."]}, "run_times": {"relaxation_and_ground_state": ["The learned potential PET-MAD, first guess at the structure, which DFT may not use (11 atoms): 18 s on 4 vCPUs (AMD EPYC).", "r²SCAN single point, 6 runs (11 atoms): from 8 s (200 k-points, light settings) to 20 s (256 k-points, spin-polarised, light settings) on 4 vCPUs (AMD EPYC), summing to 84 s.", "r²SCAN single point, 12 runs (spin-polarised): from 10 s (11 atoms, 384 k-points, light settings) to 72 s (44 atoms, 216 k-points) on 16 vCPUs (AMD EPYC), summing to 5.5 min.", "r²SCAN relaxation, 2 runs (spin-polarised): 14 s (11 atoms, 288 k-points, 6 steps) and 1.9 min (44 atoms, 90 k-points, 12 steps) on 16 vCPUs (AMD EPYC).", "r²SCAN single point with band energies, 2 runs (22 atoms, 400 k-points, spin-polarised): 50 s (bands at 59 k-points) and 52 s (bands at 229 k-points) on 16 vCPUs (AMD EPYC).", "Together these used 2.6 vCPU-hours."]}}